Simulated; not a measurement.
{"formula": "Ni5Sb", "space_group": "Cmmm", "property": "Bader charges", "method": {"name": "r²SCAN, with Bader's analysis of the density", "program": "our DFT code", "known_error": "In our tests on over 100 crystals, our DFT code's and VASP's mean charges of an element differed by 0.01 e in the median, and by about 0.3 e at most, in perchlorates, where our DFT code's match a calculation with all the electrons."}, "notes": ["Sites are numbered by element in the order of the structure's list, and are given only where an element's atoms differ by 0.05 e or more.", "A Bader charge is not an oxidation state: in a salt it's usually smaller, and in an alloy it also counts how the atoms share the space.", "Our own script averages the atoms' charges, and gives any maximum of the density on a bond between two like atoms of a non-metal or metalloid to those atoms.", "Electrons between the atoms, as in an electride, count as an atom's unless the density has a maximum there.", "The values leave out spin–orbit coupling."], "caution": "The crystal's structure or ground state is in some doubt; see the notes after the results.", "structure": {"cell": {"a": 3.666, "b": 10.689, "c": 3.64}, "sites": [["Ni", "2a", 0, 0, 0], ["Ni", "4i", 0, 0.3265, 0], ["Ni", "4j", 0, 0.1715, 0.5], ["Sb", "2c", 0.5, 0, 0.5]], "relaxed_in": "r²SCAN", "starting_structure": "a calculated one from the Alexandria database"}, "values": {"mean_charges_e": {"Ni": -0.07, "Sb": 0.34}, "charges_of_unlike_sites_e": {"Ni1": -0.12, "Ni2": -0.06, "Ni3": -0.05}, "mean_basin_volumes_Å3": {"Ni": 11.1, "Sb": 15.9}}, "ground_state": {"method": "r²SCAN", "program": "our DFT code", "energy_above_hull_meV_per_atom": 61, "magnetic_order": "ferromagnetic"}, "notes_on_the_results": {"notes": ["The remaining notes are on the crystal's structure and ground state.", "Another structure of this formula, one from Alexandria in space group C2/m, lies 7 meV per atom below the crystal.", "DFT often gives a metal weak moments that the real one lacks, so this one's may not be real."]}, "run_times": {"this_property": ["Our DFT code, r²SCAN single point with Bader charges (6 atoms, 1,536 k-points, spin-polarised): 31 s on 16 vCPUs (AMD EPYC)."]}}